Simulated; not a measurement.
{"reaction": "Ta(NEt)(NEt2)3 → Ta(NEt)(NEt2)2 + NEt2", "what": "Loss of NEt2 from tris(diethylamido)(ethylimido)tantalum as a radical, in the gas", "ligands": {"NEt": "ethylimido", "NEt2": "diethylamido"}, "about": "Each species is calculated as one uncharged molecule in vacuum, in its lowest form found, whatever its form in a real solid, liquid or vapour. Molecules are chosen to fill series, and some have never been made.", "series": ["Loss of X from Ta(NEt)X3 as a radical, in the gas", "Loss of NEt2 from Ta(NEt2)3Z (Z doubly bound) as a radical, in the gas"], "method": {"program": "The DFT code, in Gaussian basis sets, with all electrons and scalar relativity (X2C).", "structures": "Shapes, conformers and spins were searched with the learned potential OrbMol-v2. The lowest few of each spin were then relaxed in PBE0-D3(BJ), which also gave the harmonic vibrations. That used x2c-TZVPPall on C and H, and the energies' basis on other atoms.", "energies": "Single points on those structures, each with a search for lower electronic states, in x2c-TZVPPall (quadruple zeta from K on) with added diffuse functions, and with no counterpoise correction. Open shells are unrestricted, and so is a singlet where that lowers it. Each species has the spin that is lowest in ωB97M-V, which is the main method. ωB97M(2) is a double hybrid. Its second-order term can fail badly for a partly filled d shell, above all in the first row.", "thermal_terms": "An ideal gas at 1 bar, of rigid rotors with PBE0-D3(BJ)'s unscaled harmonic vibrations. The entropy of modes under about 100 cm⁻¹ is damped by Grimme's formula. Only one conformer counts, so entropies and free energies of floppy molecules are rough. All the methods share these terms, and the spin–orbit shift.", "charges_and_bond_orders": "Intrinsic charges and spin populations come from the DFT code's own form of intrinsic atomic orbitals, and bond orders are Wiberg–Mayer indices in similar orbitals.", "spin_orbit_coupling": "Its shift is that of self-consistent two-component PBE0, in a triple-zeta basis with spin–orbit core potentials on heavy atoms. A light degenerate radical has its first-order lowering instead, and a free F, Cl or Br atom has its hydride's shift plus that lowering (an atom's from the DFT code's built-in PBE atom)."}, "check_against_measurements": "This reaction counts as unchecked, as the check had too few cases like it. On 30 measured transition metals' bond enthalpies (nearly all to F, Cl or methyl, and none of them to Zr or Hf), ωB97M-V is off by a mean of 18 kJ/mol (4.8%), and passes the marks that were set beforehand.", "check_of_the_search": "Of 139 random reactions that were searched again, with 2.5 times the effort and other random starts, 0 of 263 species and 2 of 32 saddles came out over 4 kJ/mol lower. The largest fall in a barrier was 41 kJ/mol (13%). The reaction enthalpies moved by a mean of 0.1 kJ/mol (0.04%). That leaves out 1 whose repeat hadn't ended.", "products_less_reactants": {"enthalpy_at_298_K_kJ_per_mol": {"ωB97M-V": 380.5, "PBE0-D3(BJ)": 368.6, "r²SCAN-D4": 353.1, "ωB97M(2)": 390.4}, "agreement": "The 4 values agree on its sign. They span 37 kJ/mol, or 10% of ωB97M-V's.", "its_parts_kJ_per_mol": {"ωB97M-V electronic energy": 391.9, "spin–orbit shift": 0.0, "PBE0-D3(BJ) zero-point energy": -12.8, "heating to 298 K": 1.3}, "PBE0-D3(BJ)_entropy_at_298_K_J_per_mol_K": 215, "ωB97M-V_Gibbs_energy_at_1_bar_kJ_per_mol": {"298 K": 316, "500 K": 271, "700 K": 227}, "D3(BJ)_dispersion's_part_of_PBE0's_value_kJ_per_mol": 35.9}, "the_broken_bond_in_PBE0-D3(BJ)": {"ligand": "NEt2", "distances_Å": {"Ta–N": 2.002}, "bond_order": 0.91, "relaxed_force_constant_N_per_m": 318, "ligand's_intrinsic_charge_e": -0.32, "ligand's_Bader_charge_e": -0.56, "electronic_energy_to_part_the_unrelaxed_fragments_kJ_per_mol": 416, "their_relaxation_afterwards_kJ_per_mol": {"the rest": -27, "the ligand": -10}}, "ceilings_on_the_rate": {"method": "A rough ceiling, as no path was searched: the equilibrium constant, times the rate at which the two products would rejoin if every collision of hard spheres 5 Å across did so, and at most kT/h. A barrier to rejoining, a change of spin or the need to line up makes the real rate lower, perhaps by powers of ten. It's the forward rate alone, in the high-pressure limit, so a small molecule at a reactor's pressure can be far slower, and a surface far faster. The rates aren't checked against measurements, and an error of 10 kJ/mol changes one 8-fold at 300 °C. The methods share their entropies, whose error can be tenfold too, and isn't in the spread.", "200 °C": {"log10_of_the_rate_per_s": {"ωB97M-V": -20.9, "PBE0-D3(BJ)": -19.6, "r²SCAN-D4": -17.9, "ωB97M(2)": -22.0}, "spread_across_methods_in_powers_of_ten": 4.1, "in_ωB97M-V": {"set_by": "the products' parting", "ΔH_kJ_per_mol": 379, "log10_of_the_prefactor_of_exp(−ΔH/RT)_per_s": 20.9}}, "300 °C": {"log10_of_the_rate_per_s": {"ωB97M-V": -13.6, "PBE0-D3(BJ)": -12.5, "r²SCAN-D4": -11.1, "ωB97M(2)": -14.5}, "spread_across_methods_in_powers_of_ten": 3.4, "in_ωB97M-V": {"set_by": "the products' parting", "ΔH_kJ_per_mol": 378, "log10_of_the_prefactor_of_exp(−ΔH/RT)_per_s": 20.8}}, "400 °C": {"log10_of_the_rate_per_s": {"ωB97M-V": -8.5, "PBE0-D3(BJ)": -7.6, "r²SCAN-D4": -6.4, "ωB97M(2)": -9.2}, "spread_across_methods_in_powers_of_ten": 2.9, "in_ωB97M-V": {"set_by": "the products' parting", "ΔH_kJ_per_mol": 376, "log10_of_the_prefactor_of_exp(−ΔH/RT)_per_s": 20.7}}}, "species": [{"species": "Ta(NEt)(NEt2)3", "name": "tris(diethylamido)(ethylimido)tantalum", "formula": "C14H35N4Ta", "spin": "singlet", "starts_relaxed": {"by the learned potential": 76, "by DFT, until clearly higher": 2}, "in_PBE0-D3(BJ)": {"bonds_to_the_centre": [{"ligand": "NEt", "count": 1, "distances_Å": {"Ta–N": 1.769}, "bond_order": 2.03, "relaxed_force_constant_N_per_m": 736, "ligand's_intrinsic_charge_e": -0.43}, {"ligand": "NEt2", "count": 2, "distances_Å": {"Ta–N": 2.002}, "bond_order": 0.91, "relaxed_force_constant_N_per_m": 318, "ligand's_intrinsic_charge_e": -0.32}, {"ligand": "NEt2", "count": 1, "distances_Å": {"Ta–N": 1.991}, "bond_order": 0.94, "relaxed_force_constant_N_per_m": 338, "ligand's_intrinsic_charge_e": -0.31}], "angles_degrees": {"N–Ta–N": [106, 108, 109, 110, 112]}, "centre's_charge_e": {"intrinsic": 1.37, "Bader": 2.55}, "dipole_moment_D": 1.48, "highest_filled_level_eV": -5.64, "orbital_gap_eV": 5.39, "zero_point_energy_kJ_per_mol": 1277.8, "entropy_at_298_K_J_per_mol_K": 752, "strongest_harmonic_infrared_bands_[cm⁻¹,km/mol]": [[1043, 154], [1372, 236], [2967, 150], [3043, 151], [3120, 253]], "atoms_Å": "Ta 0.000 0.000 0.000; C 0.199 3.314 2.278; C 1.147 2.144 2.060; N 0.637 1.191 1.143; H -0.760 2.961 2.664; H 0.015 3.836 1.338; H 0.617 4.027 2.993; H 2.114 2.528 1.707; H 1.349 1.659 3.025; C 2.564 1.703 -1.539; C 2.467 0.261 -1.982; N 1.308 -0.425 -1.455; C 1.077 -1.711 -2.086; C 2.125 -2.768 -1.775; H 2.665 1.772 -0.456; H 1.670 2.262 -1.825; H 3.431 2.181 -1.999; H 3.393 -0.260 -1.702; H 2.422 0.223 -3.082; H 0.995 -1.578 -3.176; H 0.100 -2.100 -1.766; H 3.107 -2.479 -2.152; H 1.860 -3.722 -2.237; H 2.203 -2.915 -0.696; C -1.159 -1.135 3.432; C -0.137 -1.770 2.501; N -0.460 -1.606 1.094; C -1.446 -2.548 0.594; C -0.920 -3.962 0.401; H -0.894 -1.305 4.478; H -2.159 -1.544 3.272; H -1.200 -0.058 3.255; H -0.033 -2.835 2.739; H 0.840 -1.321 2.687; H -2.322 -2.571 1.256; H -1.833 -2.181 -0.365; H -0.568 -4.390 1.340; H -1.706 -4.615 0.015; H -0.085 -3.975 -0.302; C -3.681 1.281 0.506; C -2.494 1.816 -0.282; N -1.650 0.762 -0.813; C -2.106 0.226 -2.084; C -1.695 1.072 -3.278; H -4.310 2.097 0.868; H -3.332 0.705 1.365; H -4.304 0.625 -0.107; H -1.889 2.451 0.366; H -2.853 2.456 -1.098; H -1.705 -0.786 -2.225; H -3.197 0.099 -2.067; H -2.078 0.649 -4.210; H -2.077 2.091 -3.190; H -0.607 1.123 -3.339"}}, {"species": "Ta(NEt)(NEt2)2", "name": "bis(diethylamido)(ethylimido)tantalum", "formula": "C10H25N3Ta", "spin": "doublet", "⟨S²⟩_in_ωB97M-V": 0.755, "starts_relaxed": {"by the learned potential": 68, "by DFT, until clearly higher": 2}, "in_PBE0-D3(BJ)": {"bonds_to_the_centre": [{"ligand": "NEt", "count": 1, "distances_Å": {"Ta–N": 1.764}, "bond_order": 2.06, "relaxed_force_constant_N_per_m": 754, "ligand's_intrinsic_charge_e": -0.42}, {"ligand": "NEt2", "count": 2, "distances_Å": {"Ta–N": 1.996}, "bond_order": 0.96, "relaxed_force_constant_N_per_m": 288, "ligand's_intrinsic_charge_e": -0.31}], "angles_degrees": {"N–Ta–N": [115, 130]}, "centre's_charge_e": {"intrinsic": 1.04, "Bader": 2.01}, "centre's_intrinsic_spin_population": 1.12, "dipole_moment_D": 2.36, "highest_filled_level_eV": -4.89, "orbital_gap_eV": 3.6, "zero_point_energy_kJ_per_mol": 912.5, "entropy_at_298_K_J_per_mol_K": 630, "strongest_harmonic_infrared_bands_[cm⁻¹,km/mol]": [[1353, 131], [1373, 241], [2981, 316], [3012, 173], [3124, 195]], "atoms_Å": "Ta 0.000 0.000 0.000; C -1.365 3.618 0.994; C 0.001 3.137 0.531; N 0.022 1.739 0.296; H -2.124 3.391 0.242; H -1.652 3.118 1.921; H -1.360 4.697 1.168; H 0.752 3.402 1.288; H 0.283 3.676 -0.384; C 0.799 0.613 3.293; C 0.920 -0.847 2.920; N 0.613 -1.124 1.532; C 0.856 -2.515 1.178; C -0.160 -3.505 1.726; H 1.468 1.228 2.689; H 1.054 0.748 4.346; H -0.217 0.977 3.133; H 1.944 -1.192 3.129; H 0.264 -1.436 3.574; H 0.887 -2.608 0.083; H 1.865 -2.798 1.507; H 0.075 -4.519 1.397; H -1.167 -3.255 1.383; H -0.171 -3.504 2.816; C -0.707 1.682 -2.915; C -0.897 0.187 -3.040; N -0.627 -0.542 -1.817; C -0.927 -1.960 -1.940; C 0.060 -2.757 -2.778; H -0.921 2.164 -3.870; H 0.317 1.925 -2.626; H -1.370 2.099 -2.155; H -1.929 -0.024 -3.356; H -0.252 -0.185 -3.846; H -0.981 -2.406 -0.936; H -1.941 -2.079 -2.348; H 1.070 -2.674 -2.369; H 0.088 -2.401 -3.808; H -0.217 -3.813 -2.799"}}, {"species": "NEt2", "name": "diethylaminyl radical", "formula": "C4H10N", "smiles": "CC[N]CC", "spin": "doublet", "⟨S²⟩_in_ωB97M-V": 0.754}], "run_times": ["search over shapes, conformers and spins, with the learned potential OrbMol-v2, 3 runs (15 to 54 atoms): 29 to 1,899 s each on 4 vCPUs (AMD EPYC).", "PBE0-D3(BJ) relaxations and vibrations, in the DFT code (54 atoms): 1,016 s on 32 vCPUs (AMD EPYC).", "single points in four functionals, with PBE0's charges and bond orders, in the DFT code (54 atoms): 297 s on 32 vCPUs (AMD EPYC).", "PBE0-D3(BJ) relaxations and vibrations, in the DFT code (39 atoms): 1,746 s on 16 vCPUs (AMD EPYC).", "single points in four functionals, with PBE0's charges and bond orders, in the DFT code (39 atoms): 477 s on 16 vCPUs (AMD EPYC).", "PBE0-D3(BJ) relaxations and vibrations, in the DFT code (15 atoms): 48 s on 4 vCPUs (AMD EPYC).", "single points in four functionals, with PBE0's charges and bond orders, in the DFT code (15 atoms): 64 s on 4 vCPUs (AMD EPYC).", "PBE0 single points without and with spin–orbit coupling, in the DFT code, 2 runs (39 to 54 atoms): 78 to 245 s each on 16 vCPUs (AMD EPYC).", "PBE0 single points without and with spin–orbit coupling, in the DFT code (15 atoms): 57 s on 4 vCPUs (AMD EPYC).", "PBE0-D3(BJ) single points of the two unrelaxed fragments, in the DFT code (39 atoms): 27 s on 16 vCPUs (AMD EPYC)."]}